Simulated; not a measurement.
{"material": "amorphous Al₀.₈Ta₀.₂O₁.₂₄N₀.₃₁ on 4H-SiC", "family": "amorphous insulators on GaN and silicon carbide", "design": {"channel": "4H-SiC", "host": "Al", "guest": "Ta", "share": 0.2, "nitrogen": 0.2}, "what": "one periodic stack of amorphous Al₀.₈Ta₀.₂O₁.₂₄N₀.₃₁ and 4H-SiC(0001), with two interfaces", "formula": "Al35Ta9C120H24N16O63Si120", "method": "Quenched from the melt with the learned potential PET-MAD, and partly relaxed in r²SCAN with the channel's inner planes held. The barriers use this stack's line-up, HSE06 edges for the channel, and dielectric-dependent PBE0 edges for the vibrating glass. The channel is two mirrored halves, whose backs are capped with hydrogen and face each other across a gap.", "check_against_measurements": {"summary": "Barriers for holes were compared with 18 photoemission values from three groups, mostly of simple oxides on GaN. A change of insulator within one group's values was 0.63 eV off, against 1.03 eV for predicting no change, but among the metal oxides alone it was hardly better than predicting no change. Barriers for electrons failed the same check (1.6 eV off, no better than no change), and oxynitrides, the interface's own dipole and the other properties are unchecked.", "properties": {"barrier for holes": {"bar": "missed, with an error in a change of 0.63 eV, where 0.5 was allowed and predicting no change gives 1.03", "least_change_taken_as_resolved": "0.65 eV"}}, "failed": {"barrier for electrons": "an error in a change of 1.63 eV, against a bar of 0.50 and 1.60 for predicting no change"}}, "known_limit": "Against 12 measured cases on GaN and SiC, ten of this method's conduction edges were within about 0.8 eV, as often high as low. MgO's was about 3 eV too low, and that of an oxide of Al and Ti 1.5 eV too high. So a change in the barrier for electrons between insulators was no better than predicting none.", "caveats": ["By our own rule, a cell is partly crystallised if its cations' strongest Bragg peak is over half a perfect crystal's. Glassy ones have 0.15 to 0.4 of it, and some lie between.", "The hybrid's gaps of these glasses can miss those of real films by about 2 eV either way. Silica's is 9.9 eV against a measured 8.9 (Afanas'ev and Stesmans, 2000), and MgO's barriers on GaN are 2.3 eV for holes and 0.1 for electrons, against a measured 1.2 and 2.8 (Supardan and colleagues, 2019)."], "against_photoemission": "This very pair wasn't compared. In the check's Al₂O₃ on 4H-SiC, the insulator's conduction edge over the channel's valence edge is 0.82 eV below one group's measured value, and the barrier for holes is 0.71 eV above one group's measured value. Nitrogen moves the valence edge, and this design may miss by another amount.", "quench_ps": 13.8, "partly_crystallised": false, "strongest_bragg_peak_of_the_cations": 0.237, "barriers_ev": {"electrons": 0.468, "holes": 2.201}, "r2scan_gap_at_one_k_point_ev": 2.361, "largest_force_left_ev_angstrom": 0.122, "structure_from_learned_potential": {"lattice_angstrom": [[9.228, 5.328, 0.0], [-9.228, 5.328, 0.0], [0.0, 0.0, 44.725]], "sites_fractional": [["Si", 0.9958, 0.5017, 0.6137], ["Si", 0.1706, 0.8311, 0.6134], ["Si", 0.0014, 0.0003, 0.6113], ["Si", 0.165, 0.3314, 0.6129], ["Si", 0.3318, 0.6605, 0.6124], ["Si", 0.3309, 0.1615, 0.6136], ["Si", 0.4988, 0.4904, 0.6138], ["Si", 0.667, 0.8267, 0.6105], ["Si", 0.4991, 0.9906, 0.6135], ["Si", 0.6624, 0.3286, 0.6137], ["Si", 0.8274, 0.658, 0.6116], ["Si", 0.83, 0.1614, 0.6114], ["C", 0.1658, 0.6638, 0.5985], ["C", 0.3353, 0.9965, 0.5992], ["C", 0.1662, 0.1651, 0.5981], ["C", 0.3333, 0.4948, 0.5994], ["C", 0.5003, 0.8277, 0.5981], ["C", 0.4965, 0.3258, 0.5985], ["C", 0.664, 0.6603, 0.5982], ["C", 0.8335, 0.9967, 0.5976], ["C", 0.6637, 0.1615, 0.5997], ["C", 0.8286, 0.495, 0.598], ["C", 0.9988, 0.8296, 0.6], ["C", 0.9967, 0.3322, 0.5996], ["Si", 0.1664, 0.6663, 0.5567], ["Si", 0.3341, 0.9995, 0.5569], ["Si", 0.167, 0.1668, 0.5563], ["Si", 0.3334, 0.4988, 0.5569], ["Si", 0.4996, 0.8324, 0.5562], ["Si", 0.499, 0.3318, 0.5567], ["Si", 0.6658, 0.665, 0.5561], ["Si", 0.8337, 0.9998, 0.5557], ["Si", 0.6657, 0.166, 0.5568], ["Si", 0.8324, 0.4991, 0.5563], ["Si", 0.0, 0.8326, 0.5567], ["Si", 0.9994, 0.3336, 0.5568], ["C", 0.1667, 0.5, 0.5425], ["C", 0.3333, 0.8333, 0.5425], ["C", 0.1667, 1.0, 0.5425], ["C", 0.3333, 0.3333, 0.5425], ["C", 0.5, 0.6667, 0.5425], ["C", 0.5, 0.1667, 0.5425], ["C", 0.6667, 0.5, 0.5425], ["C", 0.8333, 0.8333, 0.5425], ["C", 0.6667, 1.0, 0.5425], ["C", 0.8333, 0.3333, 0.5425], ["C", 0.0, 0.6667, 0.5425], ["C", 0.0, 0.1667, 0.5425], ["Si", 0.1667, 0.5, 0.5001], ["Si", 0.3333, 0.8333, 0.5001], ["Si", 0.1667, 1.0, 0.5001], ["Si", 0.3333, 0.3333, 0.5001], ["Si", 0.5, 0.6667, 0.5001], ["Si", 0.5, 0.1667, 0.5001], ["Si", 0.6667, 0.5, 0.5001], ["Si", 0.8333, 0.8333, 0.5001], ["Si", 0.6667, 1.0, 0.5001], ["Si", 0.8333, 0.3333, 0.5001], ["Si", 0.0, 0.6667, 0.5001], ["Si", 0.0, 0.1667, 0.5001], ["C", 0.1667, 0.6667, 0.486], ["C", 0.3333, 0.0, 0.486], ["C", 0.1667, 0.1667, 0.486], ["C", 0.3333, 0.5, 0.486], ["C", 0.5, 0.8333, 0.486], ["C", 0.5, 0.3333, 0.486], ["C", 0.6667, 0.6667, 0.486], ["C", 0.8333, 0.0, 0.486], ["C", 0.6667, 0.1667, 0.486], ["C", 0.8333, 0.5, 0.486], ["C", 0.0, 0.8333, 0.486], ["C", 0.0, 0.3333, 0.486], ["Si", 0.1667, 0.6667, 0.4438], ["Si", 0.3333, 0.0, 0.4438], ["Si", 0.1667, 0.1667, 0.4438], ["Si", 0.3333, 0.5, 0.4438], ["Si", 0.5, 0.8333, 0.4438], ["Si", 0.5, 0.3333, 0.4438], ["Si", 0.6667, 0.6667, 0.4438], ["Si", 0.8333, 0.0, 0.4438], ["Si", 0.6667, 0.1667, 0.4438], ["Si", 0.8333, 0.5, 0.4438], ["Si", 0.0, 0.8333, 0.4438], ["Si", 0.0, 0.3333, 0.4438], ["C", 1.0, 0.5, 0.4299], ["C", 0.1667, 0.8333, 0.4299], ["C", 0.0, 0.0, 0.4299], ["C", 0.1667, 0.3333, 0.4299], ["C", 0.3333, 0.6667, 0.4299], ["C", 0.3333, 0.1667, 0.4299], ["C", 0.5, 0.5, 0.4299], ["C", 0.6667, 0.8333, 0.4299], ["C", 0.5, 1.0, 0.4299], ["C", 0.6667, 0.3333, 0.4299], ["C", 0.8333, 0.6667, 0.4299], ["C", 0.8333, 0.1667, 0.4299], ["Si", 1.0, 0.5, 0.3875], ["Si", 0.1667, 0.8333, 0.3875], ["Si", 0.0, 0.0, 0.3875], ["Si", 0.1667, 0.3333, 0.3875], ["Si", 0.3333, 0.6667, 0.3875], ["Si", 0.3333, 0.1667, 0.3875], ["Si", 0.5, 0.5, 0.3875], ["Si", 0.6667, 0.8333, 0.3875], ["Si", 0.5, 1.0, 0.3875], ["Si", 0.6667, 0.3333, 0.3875], ["Si", 0.8333, 0.6667, 0.3875], ["Si", 0.8333, 0.1667, 0.3875], ["C", 0.1667, 0.6667, 0.3734], ["C", 0.3333, 0.0, 0.3734], ["C", 0.1667, 0.1667, 0.3734], ["C", 0.3333, 0.5, 0.3734], ["C", 0.5, 0.8333, 0.3734], ["C", 0.5, 0.3333, 0.3734], ["C", 0.6667, 0.6667, 0.3734], ["C", 0.8333, 0.0, 0.3734], ["C", 0.6667, 0.1667, 0.3734], ["C", 0.8333, 0.5, 0.3734], ["C", 0.0, 0.8333, 0.3734], ["C", 0.0, 0.3333, 0.3734], ["H", 0.1667, 0.6667, 0.3495], ["H", 0.3333, 0.0, 0.3495], ["H", 0.1667, 0.1667, 0.3495], ["H", 0.3333, 0.5, 0.3495], ["H", 0.5, 0.8333, 0.3495], ["H", 0.5, 0.3333, 0.3495], ["H", 0.6667, 0.6667, 0.3495], ["H", 0.8333, 0.0, 0.3495], ["H", 0.6667, 0.1667, 0.3495], ["H", 0.8333, 0.5, 0.3495], ["H", 0.0, 0.8333, 0.3495], ["H", 0.0, 0.3333, 0.3495], ["Si", 0.0, 0.5066, 0.9983], ["Si", 0.1668, 0.8416, 0.0021], ["Si", 0.005, 0.0103, 0.9968], ["Si", 0.1711, 0.3431, 0.9978], ["Si", 0.3359, 0.6781, 0.9997], ["Si", 0.3357, 0.1753, 0.0021], ["Si", 0.5046, 0.5093, 0.002], ["Si", 0.6729, 0.8455, 0.9987], ["Si", 0.5029, 0.0077, 0.0004], ["Si", 0.6679, 0.3425, 0.9994], ["Si", 0.8346, 0.6716, 0.0002], ["Si", 0.8347, 0.178, 0.9979], ["C", 0.1669, 0.6728, 0.014], ["C", 0.3351, 0.0067, 0.0146], ["C", 0.1676, 0.1743, 0.0137], ["C", 0.3358, 0.5093, 0.0134], ["C", 0.504, 0.8402, 0.0138], ["C", 0.5022, 0.3404, 0.0152], ["C", 0.6709, 0.6764, 0.0137], ["C", 0.8386, 0.0115, 0.0124], ["C", 0.6689, 0.175, 0.0134], ["C", 0.8352, 0.506, 0.0142], ["C", 0.9991, 0.8405, 0.0138], ["C", 0.0026, 0.3406, 0.0123], ["Si", 0.1662, 0.6671, 0.0562], ["Si", 0.3336, 0.001, 0.0567], ["Si", 0.1658, 0.1678, 0.0559], ["Si", 0.3332, 0.5013, 0.056], ["Si", 0.5009, 0.8341, 0.0561], ["Si", 0.5005, 0.3343, 0.0569], ["Si", 0.6677, 0.6687, 0.0563], ["Si", 0.8348, 0.0026, 0.0553], ["Si", 0.6676, 0.1682, 0.0559], ["Si", 0.834, 0.5009, 0.0562], ["Si", 0.9994, 0.8347, 0.0561], ["Si", 0.0003, 0.3342, 0.0554], ["C", 0.1667, 0.5, 0.0702], ["C", 0.3333, 0.8333, 0.0702], ["C", 0.1667, 1.0, 0.0702], ["C", 0.3333, 0.3333, 0.0702], ["C", 0.5, 0.6667, 0.0702], ["C", 0.5, 0.1667, 0.0702], ["C", 0.6667, 0.5, 0.0702], ["C", 0.8333, 0.8333, 0.0702], ["C", 0.6667, 1.0, 0.0702], ["C", 0.8333, 0.3333, 0.0702], ["C", 0.0, 0.6667, 0.0702], ["C", 0.0, 0.1667, 0.0702], ["Si", 0.1667, 0.5, 0.1126], ["Si", 0.3333, 0.8333, 0.1126], ["Si", 0.1667, 1.0, 0.1126], ["Si", 0.3333, 0.3333, 0.1126], ["Si", 0.5, 0.6667, 0.1126], ["Si", 0.5, 0.1667, 0.1126], ["Si", 0.6667, 0.5, 0.1126], ["Si", 0.8333, 0.8333, 0.1126], ["Si", 0.6667, 1.0, 0.1126], ["Si", 0.8333, 0.3333, 0.1126], ["Si", 0.0, 0.6667, 0.1126], ["Si", 0.0, 0.1667, 0.1126], ["C", 0.1667, 0.6667, 0.1267], ["C", 0.3333, 0.0, 0.1267], ["C", 0.1667, 0.1667, 0.1267], ["C", 0.3333, 0.5, 0.1267], ["C", 0.5, 0.8333, 0.1267], ["C", 0.5, 0.3333, 0.1267], ["C", 0.6667, 0.6667, 0.1267], ["C", 0.8333, 0.0, 0.1267], ["C", 0.6667, 0.1667, 0.1267], ["C", 0.8333, 0.5, 0.1267], ["C", 0.0, 0.8333, 0.1267], ["C", 0.0, 0.3333, 0.1267], ["Si", 0.1667, 0.6667, 0.1689], ["Si", 0.3333, 0.0, 0.1689], ["Si", 0.1667, 0.1667, 0.1689], ["Si", 0.3333, 0.5, 0.1689], ["Si", 0.5, 0.8333, 0.1689], ["Si", 0.5, 0.3333, 0.1689], ["Si", 0.6667, 0.6667, 0.1689], ["Si", 0.8333, 0.0, 0.1689], ["Si", 0.6667, 0.1667, 0.1689], ["Si", 0.8333, 0.5, 0.1689], ["Si", 0.0, 0.8333, 0.1689], ["Si", 0.0, 0.3333, 0.1689], ["C", 1.0, 0.5, 0.1828], ["C", 0.1667, 0.8333, 0.1828], ["C", 0.0, 0.0, 0.1828], ["C", 0.1667, 0.3333, 0.1828], ["C", 0.3333, 0.6667, 0.1828], ["C", 0.3333, 0.1667, 0.1828], ["C", 0.5, 0.5, 0.1828], ["C", 0.6667, 0.8333, 0.1828], ["C", 0.5, 1.0, 0.1828], ["C", 0.6667, 0.3333, 0.1828], ["C", 0.8333, 0.6667, 0.1828], ["C", 0.8333, 0.1667, 0.1828], ["Si", 1.0, 0.5, 0.2252], ["Si", 0.1667, 0.8333, 0.2252], ["Si", 0.0, 0.0, 0.2252], ["Si", 0.1667, 0.3333, 0.2252], ["Si", 0.3333, 0.6667, 0.2252], ["Si", 0.3333, 0.1667, 0.2252], ["Si", 0.5, 0.5, 0.2252], ["Si", 0.6667, 0.8333, 0.2252], ["Si", 0.5, 1.0, 0.2252], ["Si", 0.6667, 0.3333, 0.2252], ["Si", 0.8333, 0.6667, 0.2252], ["Si", 0.8333, 0.1667, 0.2252], ["C", 0.1667, 0.6667, 0.2393], ["C", 0.3333, 0.0, 0.2393], ["C", 0.1667, 0.1667, 0.2393], ["C", 0.3333, 0.5, 0.2393], ["C", 0.5, 0.8333, 0.2393], ["C", 0.5, 0.3333, 0.2393], ["C", 0.6667, 0.6667, 0.2393], ["C", 0.8333, 0.0, 0.2393], ["C", 0.6667, 0.1667, 0.2393], ["C", 0.8333, 0.5, 0.2393], ["C", 0.0, 0.8333, 0.2393], ["C", 0.0, 0.3333, 0.2393], ["H", 0.1667, 0.6667, 0.2632], ["H", 0.3333, 0.0, 0.2632], ["H", 0.1667, 0.1667, 0.2632], ["H", 0.3333, 0.5, 0.2632], ["H", 0.5, 0.8333, 0.2632], ["H", 0.5, 0.3333, 0.2632], ["H", 0.6667, 0.6667, 0.2632], ["H", 0.8333, 0.0, 0.2632], ["H", 0.6667, 0.1667, 0.2632], ["H", 0.8333, 0.5, 0.2632], ["H", 0.0, 0.8333, 0.2632], ["H", 0.0, 0.3333, 0.2632], ["N", 0.2992, 0.9463, 0.8154], ["Ta", 0.2439, 0.299, 0.8231], ["Al", 0.8179, 0.6762, 0.8887], ["Al", 0.8311, 0.3948, 0.7382], ["O", 0.1705, 0.6991, 0.9207], ["O", 0.1895, 0.0615, 0.706], ["O", 0.3157, 0.9919, 0.9215], ["O", 0.7734, 0.5046, 0.9107], ["Ta", 0.4963, 0.7187, 0.781], ["Al", 0.3699, 0.2885, 0.8879], ["O", 0.5193, 0.4844, 0.6491], ["O", 0.6203, 0.1996, 0.811], ["O", 0.9537, 0.4868, 0.8065], ["O", 0.5194, 0.0004, 0.8532], ["O", 0.8609, 0.0549, 0.9177], ["Al", 0.4491, 0.1446, 0.8319], ["N", 0.0021, 0.5154, 0.9596], ["O", 0.7985, 0.3878, 0.8516], ["Ta", 0.3376, 0.8144, 0.8366], ["O", 0.9699, 0.6689, 0.8661], ["Al", 0.9824, 0.5317, 0.8462], ["N", 0.2823, 0.3689, 0.8629], ["Al", 0.4426, 0.0219, 0.89], ["O", 0.99, 0.795, 0.9138], ["O", 0.6905, 0.8624, 0.9624], ["O", 0.8264, 0.1335, 0.6489], ["Ta", 0.9875, 0.8576, 0.7325], ["O", 0.4686, 0.3499, 0.7297], ["O", 0.5143, 0.8713, 0.8088], ["O", 0.9854, 0.5246, 0.649], ["O", 0.9854, 0.8531, 0.7989], ["O", 0.8104, 0.0686, 0.8259], ["O", 0.7286, 0.5533, 0.8119], ["Al", 0.9997, 0.1742, 0.6647], ["O", 0.6363, 0.608, 0.697], ["Ta", 0.8891, 0.9467, 0.8256], ["O", 0.1457, 0.3193, 0.6491], ["Al", 0.651, 0.4665, 0.6716], ["Al", 0.0038, 0.6751, 0.6699], ["O", 0.8342, 0.6636, 0.9624], ["Al", 0.8909, 0.3584, 0.9329], ["O", 0.957, 0.1561, 0.7017], ["Al", 0.5113, 0.9514, 0.7258], ["O", 0.6861, 0.8347, 0.6478], ["O", 0.9253, 0.986, 0.748], ["O", 0.6508, 0.5425, 0.8672], ["Al", 0.7497, 0.3965, 0.8065], ["N", 0.9564, 0.8068, 0.692], ["Al", 0.8344, 0.892, 0.9371], ["O", 0.3314, 0.662, 0.6483], ["N", 0.058, 0.3824, 0.9101], ["O", 0.3276, 0.6925, 0.9627], ["Al", 0.2131, 0.4868, 0.8802], ["O", 0.152, 0.3696, 0.7975], ["O", 0.8277, 0.1953, 0.9602], ["Al", 0.1175, 0.7706, 0.8906], ["Al", 0.652, 0.4897, 0.9412], ["Al", 0.6974, 0.0663, 0.9287], ["N", 0.7158, 0.7909, 0.8026], ["Al", 0.1605, 0.9946, 0.6679], ["O", 0.7069, 0.7407, 0.9124], ["Al", 0.1957, 0.0349, 0.9413], ["O", 0.3075, 0.1421, 0.6495], ["O", 0.3316, 0.1832, 0.9651], ["N", 0.2942, 0.6633, 0.7746], ["O", 0.0106, 0.0163, 0.6498], ["O", 0.8182, 0.6861, 0.7488], ["Al", 0.0118, 0.6891, 0.945], ["Al", 0.8146, 0.701, 0.7882], ["Al", 0.6412, 0.051, 0.8229], ["N", 0.1392, 0.8315, 0.751], ["O", 0.4397, 0.0593, 0.7359], ["Al", 0.6527, 0.5075, 0.7351], ["O", 0.7181, 0.872, 0.6998], ["Ta", 0.8129, 0.0643, 0.7305], ["O", 0.8157, 0.6482, 0.65], ["O", 0.6688, 0.3596, 0.9633], ["O", 0.2121, 0.1884, 0.9153], ["Al", 0.5303, 0.7451, 0.902], ["O", 0.0875, 0.1028, 0.8276], ["N", 0.4024, 0.7702, 0.709], ["O", 0.509, 0.9674, 0.6502], ["O", 0.2786, 0.8798, 0.8721], ["O", 0.5107, 0.501, 0.9652], ["N", 0.0292, 0.5051, 0.747], ["Ta", 0.1909, 0.6853, 0.738], ["O", 0.659, 0.0644, 0.7022], ["Al", 0.7756, 0.7684, 0.6757], ["O", 0.132, 0.6719, 0.6961], ["Al", 0.3505, 0.347, 0.9466], ["O", 0.8304, 0.8195, 0.8577], ["Al", 0.297, 0.7633, 0.6732], ["O", 0.5417, 0.6279, 0.7478], ["N", 0.0169, 0.0119, 0.9578], ["Al", 0.0999, 0.4919, 0.7855], ["Ta", 0.3381, 0.1561, 0.7352], ["O", 0.4825, 0.3927, 0.918], ["N", 0.48, 0.2071, 0.8732], ["O", 0.6633, 0.3363, 0.6497], ["O", 0.7183, 0.4158, 0.7646], ["Al", 0.0506, 0.2066, 0.9288], ["Al", 0.1902, 0.5363, 0.9379], ["O", 0.8195, 0.2245, 0.7475], ["Al", 0.1724, 0.9356, 0.7881], ["N", 0.1886, 0.3588, 0.9591], ["Al", 0.6843, 0.3442, 0.8838], ["O", 0.4991, 0.0021, 0.9644], ["O", 0.7489, 0.4518, 0.7075], ["O", 0.615, 0.913, 0.7521], ["O", 0.7297, 0.2373, 0.9107], ["N", 0.1739, 0.8359, 0.6523], ["O", 0.4532, 0.5618, 0.8096], ["O", 0.3475, 0.5906, 0.909], ["N", 0.5223, 0.914, 0.9122], ["O", 0.5306, 0.7277, 0.8617], ["Al", 0.5481, 0.7108, 0.713], ["O", 0.1617, 0.848, 0.9649], ["Al", 0.3631, 0.8624, 0.9401], ["Al", 0.6661, 0.981, 0.6681], ["Ta", 0.6152, 0.6441, 0.838], ["O", 0.3959, 0.2641, 0.8156], ["O", 0.2304, 0.1084, 0.7699], ["N", 0.188, 0.6075, 0.8493]]}, "structure_after_r2scan": {"lattice_angstrom": [[9.228, 5.328, 0.0], [-9.228, 5.328, 0.0], [0.0, 0.0, 44.725]], "sites_fractional": [["Si", 0.9965, 0.5013, 0.6138], ["Si", 0.1713, 0.8308, 0.6135], ["Si", 0.0019, 0.9994, 0.6115], ["Si", 0.1651, 0.3307, 0.6132], ["Si", 0.3318, 0.6598, 0.6125], ["Si", 0.332, 0.1619, 0.6135], ["Si", 0.4991, 0.4906, 0.6137], ["Si", 0.6672, 0.8262, 0.6108], ["Si", 0.4991, 0.9901, 0.6137], ["Si", 0.6631, 0.3284, 0.6137], ["Si", 0.8276, 0.6577, 0.6115], ["Si", 0.8306, 0.161, 0.6117], ["C", 0.1662, 0.6635, 0.5986], ["C", 0.3358, 0.9964, 0.5993], ["C", 0.1666, 0.1645, 0.5983], ["C", 0.3332, 0.4944, 0.5995], ["C", 0.5005, 0.8273, 0.5983], ["C", 0.4972, 0.326, 0.5985], ["C", 0.6644, 0.6605, 0.5982], ["C", 0.8339, 0.9963, 0.598], ["C", 0.6641, 0.1609, 0.6], ["C", 0.8294, 0.4948, 0.5981], ["C", 0.9992, 0.8291, 0.6003], ["C", 0.9969, 0.3318, 0.5998], ["Si", 0.1665, 0.6663, 0.5567], ["Si", 0.3344, 0.9994, 0.5569], ["Si", 0.167, 0.1668, 0.5564], ["Si", 0.3333, 0.4986, 0.5569], ["Si", 0.4998, 0.8323, 0.5563], ["Si", 0.4991, 0.3317, 0.5567], ["Si", 0.6658, 0.6651, 0.5561], ["Si", 0.8338, 0.9996, 0.5559], ["Si", 0.6657, 0.1658, 0.5569], ["Si", 0.8324, 0.4989, 0.5564], ["Si", 0.0001, 0.8325, 0.5568], ["Si", 0.9993, 0.3336, 0.5569], ["C", 0.1667, 0.5, 0.5425], ["C", 0.3333, 0.8333, 0.5425], ["C", 0.1667, 1.0, 0.5425], ["C", 0.3333, 0.3333, 0.5425], ["C", 0.5, 0.6667, 0.5425], ["C", 0.5, 0.1667, 0.5425], ["C", 0.6667, 0.5, 0.5425], ["C", 0.8333, 0.8333, 0.5425], ["C", 0.6667, 1.0, 0.5425], ["C", 0.8333, 0.3333, 0.5425], ["C", 0.0, 0.6667, 0.5425], ["C", 0.0, 0.1667, 0.5425], ["Si", 0.1667, 0.5, 0.5001], ["Si", 0.3333, 0.8333, 0.5001], ["Si", 0.1667, 1.0, 0.5001], ["Si", 0.3333, 0.3333, 0.5001], ["Si", 0.5, 0.6667, 0.5001], ["Si", 0.5, 0.1667, 0.5001], ["Si", 0.6667, 0.5, 0.5001], ["Si", 0.8333, 0.8333, 0.5001], ["Si", 0.6667, 1.0, 0.5001], ["Si", 0.8333, 0.3333, 0.5001], ["Si", 0.0, 0.6667, 0.5001], ["Si", 0.0, 0.1667, 0.5001], ["C", 0.1667, 0.6667, 0.486], ["C", 0.3333, 0.0, 0.486], ["C", 0.1667, 0.1667, 0.486], ["C", 0.3333, 0.5, 0.486], ["C", 0.5, 0.8333, 0.486], ["C", 0.5, 0.3333, 0.486], ["C", 0.6667, 0.6667, 0.486], ["C", 0.8333, 0.0, 0.486], ["C", 0.6667, 0.1667, 0.486], ["C", 0.8333, 0.5, 0.486], ["C", 0.0, 0.8333, 0.486], ["C", 0.0, 0.3333, 0.486], ["Si", 0.1667, 0.6667, 0.4438], ["Si", 0.3333, 0.0, 0.4438], ["Si", 0.1667, 0.1667, 0.4438], ["Si", 0.3333, 0.5, 0.4438], ["Si", 0.5, 0.8333, 0.4438], ["Si", 0.5, 0.3333, 0.4438], ["Si", 0.6667, 0.6667, 0.4438], ["Si", 0.8333, 0.0, 0.4438], ["Si", 0.6667, 0.1667, 0.4438], ["Si", 0.8333, 0.5, 0.4438], ["Si", 0.0, 0.8333, 0.4438], ["Si", 0.0, 0.3333, 0.4438], ["C", 1.0, 0.5, 0.4299], ["C", 0.1667, 0.8333, 0.4299], ["C", 0.0, 0.0, 0.4299], ["C", 0.1667, 0.3333, 0.4299], ["C", 0.3333, 0.6667, 0.4299], ["C", 0.3333, 0.1667, 0.4299], ["C", 0.5, 0.5, 0.4299], ["C", 0.6667, 0.8333, 0.4299], ["C", 0.5, 1.0, 0.4299], ["C", 0.6667, 0.3333, 0.4299], ["C", 0.8333, 0.6667, 0.4299], ["C", 0.8333, 0.1667, 0.4299], ["Si", 1.0, 0.5, 0.3875], ["Si", 0.1667, 0.8333, 0.3875], ["Si", 0.0, 0.0, 0.3875], ["Si", 0.1667, 0.3333, 0.3875], ["Si", 0.3333, 0.6667, 0.3875], ["Si", 0.3333, 0.1667, 0.3875], ["Si", 0.5, 0.5, 0.3875], ["Si", 0.6667, 0.8333, 0.3875], ["Si", 0.5, 1.0, 0.3875], ["Si", 0.6667, 0.3333, 0.3875], ["Si", 0.8333, 0.6667, 0.3875], ["Si", 0.8333, 0.1667, 0.3875], ["C", 0.1667, 0.6667, 0.3734], ["C", 0.3333, 0.0, 0.3734], ["C", 0.1667, 0.1667, 0.3734], ["C", 0.3333, 0.5, 0.3734], ["C", 0.5, 0.8333, 0.3734], ["C", 0.5, 0.3333, 0.3734], ["C", 0.6667, 0.6667, 0.3734], ["C", 0.8333, 0.0, 0.3734], ["C", 0.6667, 0.1667, 0.3734], ["C", 0.8333, 0.5, 0.3734], ["C", 0.0, 0.8333, 0.3734], ["C", 0.0, 0.3333, 0.3734], ["H", 0.1667, 0.6667, 0.3495], ["H", 0.3333, 0.0, 0.3495], ["H", 0.1667, 0.1667, 0.3495], ["H", 0.3333, 0.5, 0.3495], ["H", 0.5, 0.8333, 0.3495], ["H", 0.5, 0.3333, 0.3495], ["H", 0.6667, 0.6667, 0.3495], ["H", 0.8333, 0.0, 0.3495], ["H", 0.6667, 0.1667, 0.3495], ["H", 0.8333, 0.5, 0.3495], ["H", 0.0, 0.8333, 0.3495], ["H", 0.0, 0.3333, 0.3495], ["Si", 0.9979, 0.5023, 0.9987], ["Si", 0.1654, 0.8376, 0.0022], ["Si", 0.0032, 0.0058, 0.9971], ["Si", 0.1693, 0.3392, 0.9982], ["Si", 0.334, 0.6742, 0.0001], ["Si", 0.3341, 0.1718, 0.0023], ["Si", 0.5024, 0.5055, 0.002], ["Si", 0.6707, 0.8418, 0.9991], ["Si", 0.5024, 0.0044, 0.0004], ["Si", 0.6659, 0.3389, 0.9999], ["Si", 0.8328, 0.6677, 0.0004], ["Si", 0.833, 0.1742, 0.9987], ["C", 0.1654, 0.6695, 0.0141], ["C", 0.3343, 0.0037, 0.0143], ["C", 0.1661, 0.1708, 0.0138], ["C", 0.3345, 0.5062, 0.0135], ["C", 0.5023, 0.8372, 0.0139], ["C", 0.5004, 0.3372, 0.0152], ["C", 0.6691, 0.673, 0.0136], ["C", 0.837, 0.008, 0.0126], ["C", 0.6673, 0.1719, 0.0136], ["C", 0.8335, 0.5028, 0.0144], ["C", 0.9979, 0.837, 0.0138], ["C", 0.0012, 0.3373, 0.0127], ["Si", 0.1659, 0.6665, 0.0563], ["Si", 0.3336, 0.0005, 0.0566], ["Si", 0.1655, 0.1671, 0.056], ["Si", 0.3331, 0.5009, 0.056], ["Si", 0.5006, 0.8336, 0.0561], ["Si", 0.5001, 0.3337, 0.0568], ["Si", 0.6673, 0.668, 0.0562], ["Si", 0.8346, 0.002, 0.0554], ["Si", 0.667, 0.1676, 0.056], ["Si", 0.8336, 0.5003, 0.0562], ["Si", 0.999, 0.834, 0.0561], ["Si", 0.0001, 0.3336, 0.0555], ["C", 0.1667, 0.5, 0.0702], ["C", 0.3333, 0.8333, 0.0702], ["C", 0.1667, 1.0, 0.0702], ["C", 0.3333, 0.3333, 0.0702], ["C", 0.5, 0.6667, 0.0702], ["C", 0.5, 0.1667, 0.0702], ["C", 0.6667, 0.5, 0.0702], ["C", 0.8333, 0.8333, 0.0702], ["C", 0.6667, 1.0, 0.0702], ["C", 0.8333, 0.3333, 0.0702], ["C", 0.0, 0.6667, 0.0702], ["C", 0.0, 0.1667, 0.0702], ["Si", 0.1667, 0.5, 0.1126], ["Si", 0.3333, 0.8333, 0.1126], ["Si", 0.1667, 1.0, 0.1126], ["Si", 0.3333, 0.3333, 0.1126], ["Si", 0.5, 0.6667, 0.1126], ["Si", 0.5, 0.1667, 0.1126], ["Si", 0.6667, 0.5, 0.1126], ["Si", 0.8333, 0.8333, 0.1126], ["Si", 0.6667, 1.0, 0.1126], ["Si", 0.8333, 0.3333, 0.1126], ["Si", 0.0, 0.6667, 0.1126], ["Si", 0.0, 0.1667, 0.1126], ["C", 0.1667, 0.6667, 0.1267], ["C", 0.3333, 0.0, 0.1267], ["C", 0.1667, 0.1667, 0.1267], ["C", 0.3333, 0.5, 0.1267], ["C", 0.5, 0.8333, 0.1267], ["C", 0.5, 0.3333, 0.1267], ["C", 0.6667, 0.6667, 0.1267], ["C", 0.8333, 0.0, 0.1267], ["C", 0.6667, 0.1667, 0.1267], ["C", 0.8333, 0.5, 0.1267], ["C", 0.0, 0.8333, 0.1267], ["C", 0.0, 0.3333, 0.1267], ["Si", 0.1667, 0.6667, 0.1689], ["Si", 0.3333, 0.0, 0.1689], ["Si", 0.1667, 0.1667, 0.1689], ["Si", 0.3333, 0.5, 0.1689], ["Si", 0.5, 0.8333, 0.1689], ["Si", 0.5, 0.3333, 0.1689], ["Si", 0.6667, 0.6667, 0.1689], ["Si", 0.8333, 0.0, 0.1689], ["Si", 0.6667, 0.1667, 0.1689], ["Si", 0.8333, 0.5, 0.1689], ["Si", 0.0, 0.8333, 0.1689], ["Si", 0.0, 0.3333, 0.1689], ["C", 1.0, 0.5, 0.1828], ["C", 0.1667, 0.8333, 0.1828], ["C", 0.0, 0.0, 0.1828], ["C", 0.1667, 0.3333, 0.1828], ["C", 0.3333, 0.6667, 0.1828], ["C", 0.3333, 0.1667, 0.1828], ["C", 0.5, 0.5, 0.1828], ["C", 0.6667, 0.8333, 0.1828], ["C", 0.5, 1.0, 0.1828], ["C", 0.6667, 0.3333, 0.1828], ["C", 0.8333, 0.6667, 0.1828], ["C", 0.8333, 0.1667, 0.1828], ["Si", 1.0, 0.5, 0.2252], ["Si", 0.1667, 0.8333, 0.2252], ["Si", 0.0, 0.0, 0.2252], ["Si", 0.1667, 0.3333, 0.2252], ["Si", 0.3333, 0.6667, 0.2252], ["Si", 0.3333, 0.1667, 0.2252], ["Si", 0.5, 0.5, 0.2252], ["Si", 0.6667, 0.8333, 0.2252], ["Si", 0.5, 1.0, 0.2252], ["Si", 0.6667, 0.3333, 0.2252], ["Si", 0.8333, 0.6667, 0.2252], ["Si", 0.8333, 0.1667, 0.2252], ["C", 0.1667, 0.6667, 0.2393], ["C", 0.3333, 0.0, 0.2393], ["C", 0.1667, 0.1667, 0.2393], ["C", 0.3333, 0.5, 0.2393], ["C", 0.5, 0.8333, 0.2393], ["C", 0.5, 0.3333, 0.2393], ["C", 0.6667, 0.6667, 0.2393], ["C", 0.8333, 0.0, 0.2393], ["C", 0.6667, 0.1667, 0.2393], ["C", 0.8333, 0.5, 0.2393], ["C", 0.0, 0.8333, 0.2393], ["C", 0.0, 0.3333, 0.2393], ["H", 0.1667, 0.6667, 0.2632], ["H", 0.3333, 0.0, 0.2632], ["H", 0.1667, 0.1667, 0.2632], ["H", 0.3333, 0.5, 0.2632], ["H", 0.5, 0.8333, 0.2632], ["H", 0.5, 0.3333, 0.2632], ["H", 0.6667, 0.6667, 0.2632], ["H", 0.8333, 0.0, 0.2632], ["H", 0.6667, 0.1667, 0.2632], ["H", 0.8333, 0.5, 0.2632], ["H", 0.0, 0.8333, 0.2632], ["H", 0.0, 0.3333, 0.2632], ["N", 0.2949, 0.9357, 0.8156], ["Ta", 0.2418, 0.2907, 0.8233], ["Al", 0.8139, 0.6655, 0.8891], ["Al", 0.8302, 0.3878, 0.7382], ["O", 0.1683, 0.691, 0.9209], ["O", 0.1912, 0.053, 0.7064], ["O", 0.3152, 0.9862, 0.9222], ["O", 0.7693, 0.4944, 0.9112], ["Ta", 0.4947, 0.7106, 0.7812], ["Al", 0.3663, 0.2782, 0.8882], ["O", 0.5194, 0.4855, 0.6492], ["O", 0.6173, 0.1884, 0.8116], ["O", 0.9503, 0.475, 0.8068], ["O", 0.5153, 0.9889, 0.8538], ["O", 0.8538, 0.0462, 0.9185], ["Al", 0.4462, 0.1346, 0.8323], ["N", 0.9992, 0.5084, 0.9598], ["O", 0.7949, 0.3764, 0.8525], ["Ta", 0.3325, 0.8054, 0.8375], ["O", 0.9645, 0.6576, 0.866], ["Al", 0.9769, 0.52, 0.8463], ["N", 0.2776, 0.3583, 0.8632], ["Al", 0.4395, 0.0122, 0.8906], ["O", 0.9859, 0.7828, 0.9137], ["O", 0.6873, 0.8584, 0.9628], ["O", 0.8267, 0.1322, 0.6495], ["Ta", 0.9876, 0.8514, 0.7328], ["O", 0.4675, 0.344, 0.7313], ["O", 0.51, 0.8604, 0.8094], ["O", 0.9879, 0.5246, 0.6493], ["O", 0.9813, 0.8428, 0.7993], ["O", 0.806, 0.056, 0.8271], ["O", 0.7249, 0.5426, 0.8124], ["Al", 0.0003, 0.172, 0.6649], ["O", 0.6376, 0.6038, 0.6973], ["Ta", 0.8872, 0.9366, 0.8263], ["O", 0.1454, 0.3168, 0.6493], ["Al", 0.6523, 0.4671, 0.6709], ["Al", 0.0092, 0.6745, 0.6702], ["O", 0.8325, 0.6584, 0.9626], ["Al", 0.885, 0.3487, 0.9336], ["O", 0.9609, 0.1535, 0.7021], ["Al", 0.5145, 0.948, 0.7268], ["O", 0.6862, 0.8337, 0.6484], ["O", 0.9245, 0.9791, 0.7488], ["O", 0.6481, 0.5337, 0.8677], ["Al", 0.7464, 0.3859, 0.8063], ["N", 0.9529, 0.7958, 0.693], ["Al", 0.8295, 0.8846, 0.9375], ["O", 0.3309, 0.6604, 0.6484], ["N", 0.0519, 0.3731, 0.9106], ["O", 0.3237, 0.6859, 0.9631], ["Al", 0.2064, 0.4743, 0.881], ["O", 0.1484, 0.3608, 0.7979], ["O", 0.8255, 0.1888, 0.961], ["Al", 0.1122, 0.7564, 0.8904], ["Al", 0.6481, 0.4822, 0.9415], ["Al", 0.6872, 0.0533, 0.9309], ["N", 0.7122, 0.7807, 0.8033], ["Al", 0.167, 0.9974, 0.6675], ["O", 0.7021, 0.7306, 0.9131], ["Al", 0.1936, 0.0286, 0.9416], ["O", 0.3112, 0.1441, 0.6495], ["O", 0.3283, 0.1779, 0.9652], ["N", 0.2916, 0.655, 0.7748], ["O", 0.0117, 0.0135, 0.6504], ["O", 0.817, 0.6788, 0.7492], ["Al", 0.0093, 0.6818, 0.9453], ["Al", 0.811, 0.6903, 0.7886], ["Al", 0.6373, 0.039, 0.8235], ["N", 0.1359, 0.8211, 0.7516], ["O", 0.4392, 0.0523, 0.7372], ["Al", 0.6532, 0.5016, 0.7348], ["O", 0.7219, 0.8689, 0.7006], ["Ta", 0.816, 0.0602, 0.7307], ["O", 0.8147, 0.6467, 0.6499], ["O", 0.6659, 0.3539, 0.9638], ["O", 0.2086, 0.1815, 0.9156], ["Al", 0.525, 0.7335, 0.9026], ["O", 0.0859, 0.0943, 0.8288], ["N", 0.408, 0.7687, 0.709], ["O", 0.5069, 0.9648, 0.6508], ["O", 0.2736, 0.8722, 0.8726], ["O", 0.507, 0.4949, 0.9651], ["N", 0.0279, 0.5001, 0.7471], ["Ta", 0.1903, 0.6777, 0.7381], ["O", 0.6614, 0.0603, 0.7029], ["Al", 0.777, 0.7659, 0.6757], ["O", 0.139, 0.6721, 0.6962], ["Al", 0.346, 0.3406, 0.9464], ["O", 0.8253, 0.8093, 0.8584], ["Al", 0.3042, 0.7672, 0.6731], ["O", 0.5419, 0.6236, 0.7479], ["N", 0.014, 0.0058, 0.9578], ["Al", 0.098, 0.4839, 0.7854], ["Ta", 0.3383, 0.1496, 0.7358], ["O", 0.4791, 0.3838, 0.9181], ["N", 0.4767, 0.1967, 0.8736], ["O", 0.6633, 0.3349, 0.6497], ["O", 0.7181, 0.4069, 0.765], ["Al", 0.044, 0.1972, 0.9297], ["Al", 0.1847, 0.5273, 0.9386], ["O", 0.8215, 0.219, 0.7482], ["Al", 0.1682, 0.9261, 0.7882], ["N", 0.1848, 0.352, 0.9595], ["Al", 0.6805, 0.3321, 0.8846], ["O", 0.502, 0.9966, 0.9642], ["O", 0.748, 0.4453, 0.7078], ["O", 0.6166, 0.9083, 0.753], ["O", 0.722, 0.2258, 0.912], ["N", 0.1765, 0.8365, 0.6527], ["O", 0.45, 0.5534, 0.8095], ["O", 0.3427, 0.5779, 0.9096], ["N", 0.516, 0.9019, 0.9124], ["O", 0.525, 0.7151, 0.8622], ["Al", 0.5511, 0.7077, 0.713], ["O", 0.1599, 0.8415, 0.9649], ["Al", 0.3592, 0.8541, 0.9405], ["Al", 0.6657, 0.9794, 0.6682], ["Ta", 0.6118, 0.6338, 0.8384], ["O", 0.3932, 0.2544, 0.8164], ["O", 0.2264, 0.0989, 0.7701], ["N", 0.1838, 0.5991, 0.8505]]}, "definitions": "The barrier for holes is the channel's valence edge less the insulator's, and that for electrons is the insulator's conduction edge less the channel's. By our own rule, the glass's valence edge passes over one filled level for every 20 anions, which in oxides usually puts it 0.2 to 0.7 eV under the highest, and with nitrogen can put it further. Its conduction edge passes over up to as many empty levels that are spread over fewer than ten atoms.", "run_times": ["r²SCAN and HSE06 on the channel's crystal (8 atoms): 8 s on 16 vCPUs (Intel Xeon).", "melt, quench and vibrations of the glass with PET-MAD, 6 runs (117 atoms): 1,070 to 2,501 s each on 4 vCPUs (AMD EPYC, Intel Xeon).", "r²SCAN relaxation of the glass in the DFT code, 6 runs (117 atoms): 149 to 456 s each on 16 vCPUs (Intel Xeon).", "levels of the glass in the DFT code, once with HSE06 and twice with dielectric-dependent PBE0, 6 runs (117 atoms): 219 to 464 s each on 16 vCPUs (Intel Xeon).", "melt and quench of the insulator on the channel with PET-MAD, 10 runs (291 atoms): 753 to 1,647 s each on 16 vCPUs (AMD EPYC, Intel Xeon).", "r²SCAN relaxation of the stack in the DFT code, 10 runs (387 atoms): 202 to 472 s each on 16 vCPUs (Intel Xeon)."]}